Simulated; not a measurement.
{"formula": "Ag2HPO4", "space_group": "P3_112", "property": "refractive index and optical absorption", "method": {"name": "r²SCAN by independent particles, moved to HSE06's gap, without excitons, local fields, phonons or spin–orbit coupling", "program": "dft", "known_error": "In our tests on 54 crystals with direct gaps over 1.2 eV, it missed the refractive index measured below the gap by 3% on average, while Abbe numbers were about a quarter too high, and absorption near the edge was often only half the measured."}, "notes": ["The onsets share the error of HSE06's gap. In our tests on 80 compounds of Cu or Ag, HSE06 missed the measured gap by 0.35 eV on average, and was usually too narrow.", "The remaining notes are on the crystal's structure and ground state.", "r²SCAN puts Cu's and Ag's filled d levels too high, so such a compound's gap is typically 0.8 to 1.5 eV too narrow, and can close."], "structure": {"cell": {"a": 6.319, "c": 8.628}, "sites": [["Ag", "3a", 0.0695, 0.9305, "1/3"], ["Ag", "3a", 0.8003, 0.1997, "1/3"], ["H", "3b", 0.352, 0.648, "5/6"], ["P", "3a", 0.4923, 0.5077, "1/3"], ["O", "6c", 0.1778, 0.4687, 0.8819], ["O", "6c", 0.4065, 0.1466, 0.7466]], "relaxed_in": "r²SCAN", "starting_structure": "a measured one from the Crystallography Open Database"}, "values": {"refractive_index_at_long_wavelengths": 1.83, "electronic_permittivity": 3.35, "refractive_index_at_589_nm": 1.87, "refractive_index_at_589_nm_by_polarisation": {"across c": 1.87, "along c": 1.86}, "birefringence_at_long_wavelengths": 0.013, "birefringence_at_589_nm": 0.017, "abbe_number": 30, "onset_of_direct_absorption_at_1_per_μm_eV": 3.58, "onset_above_band_gap_eV": 0.65, "onset_of_direct_absorption_at_10_per_μm_eV": 4.34, "direct_absorption_at_589_nm_per_μm": 0, "efficiency_of_an_ideal_solar_cell_0.5_μm_thick_by_direct_absorption_percent": 1.2}, "measured": ["Measured on Ag2HPO4 (phase not stated): refractive index 1.7983 (at 589 nm, along c, 298 K).", "Measured on Ag2HPO4 (phase not stated): refractive index 1.8036 (single crystal, at 589 nm, in the basal plane, hexagonal, relative to air).", "Measured on Ag2HPO4 (phase not stated): refractive index 1.8036 (at 589 nm, greatest principal value).", "Measured on Ag2HPO4 (phase not stated): refractive index 1.7983 (single crystal, at 589 nm, along c, hexagonal, relative to air)."], "ground_state": {"method": "r²SCAN", "program": "dft", "energy_above_hull_meV_per_atom": 4, "magnetic_order": "none"}, "notes_on_the_results": {"notes": ["Every transition is moved up by 1.21 eV, which makes the least direct gap 3.10 eV, as in HSE06. The band gap in HSE06 is 2.93 eV, and without phonons nothing is absorbed between the two.", "The transition across r²SCAN's least direct gap, at Γ, is forbidden or nearly so: its Kane energy 2|p|²/m is under 0.01 eV. No transition at that point up to 3.0 eV higher has a mean Kane energy of 1 eV.", "Direct absorption that is under 1 per μm, but can still matter in a thick piece, begins at the least direct gap of 3.10 eV.", "Some polarisation reaches 1 per μm at 3.54 eV, and at 3.82 eV all of them do, a spread of 0.28 eV. By axis, it is first reached at 3.54 eV across c and 3.82 eV along c.", "Up to 10 eV, the mean ε₂, smoothed, has a peak of 1.0 at 4.4 eV.", "Sunlight (AM1.5G) offers 2.3 mA/cm² above the band gap of 2.93 eV, of which a film 500 nm thick on a mirror, with no reflection at its front, absorbs 0.5 by direct transitions. With only the radiative loss of a perfect absorber with that gap, a film's efficiency would be 1.2%."]}, "run_times": {"this_property": ["HSE06 single point with band energies (24 atoms, 48 k-points, bands at 4 k-points): 2.5 min on 16 vCPUs (AMD EPYC).", "r²SCAN single point with independent-particle optics, 2 runs (24 atoms, 81 k-points): 49 s (1 k-point for the optics, 34 empty bands) and 6.8 min (67 empty bands) on 4 vCPUs (AMD EPYC).", "Together these used 70 vCPU-minutes."]}}